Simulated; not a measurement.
{"film": "Rh", "face": "Rh(100)", "precursor": "Rh(C2H4)2Cp", "co_reactants": ["HCOOH"], "abbreviations": {"CpH": "cyclopentadiene, C5H6", "Cp": "cyclopentadienyl, C5H5"}, "about": "A calculated cycle of thermal atomic layer deposition (ALD), in growth on one face of the film itself, so it says nothing of nucleation on another material. Its values are calculated, and use a measurement only where they say so. The precursor and the process may never have been tried, and volatility wasn't calculated. * marks an adsorbed species, (g) a gas and (s) a solid. Formulas show which atoms are joined, and no multiple bonds.", "caveat": "In rev-vdW-DF2's tests of this slab with Cl, CO and an adatom, a finer k-mesh than the energies' moved an energy of adsorption by up to 0.01 eV (0.6%), a wider cell (where the site was the same) by 0.007 eV (0.4%), and more held layers by 0.02 eV (1.1%), where the percentages are of those energies' mean size.", "series": ["Thermal ALD on Rh(100) with HCOOH, in which the metal's precursor changes", "Thermal ALD on Rh(100) from Rh(C2H4)2Cp, in which the co-reactant changes", "Thermal ALD from Rh(C2H4)2Cp and HCOOH, in which the film or its face changes"], "conditions": "Rh(C2H4)2Cp at 10 Pa for 2 s, then HCOOH at 100 Pa for 10 s, each followed by 5 s in vacuum.", "method": {"slab": "The slab was cut from the crystal at rev-vdW-DF2's lattice (a = 3.811 Å), and is 7.6 Å thick, with its lowest 60% of atoms held. In rev-vdW-DF2 its surface energy is 14% above that of the lowest face that was tried, (111).", "dft": "Plane-wave PAW DFT in our DFT code. Each adsorbed fragment and each step was calculated alone on a slab about 11 to 14 Å wide. Learned potentials proposed poses and paths, and rev-vdW-DF2 gave the structures and the adsorbates' harmonic vibrations. r²SCAN+rVV10, optB88-vdW and RPBE are single points on those. optB88-vdW is close kin to rev-vdW-DF2, so their agreement shows little. RPBE has no dispersion, and can leave a molecule unbound on those structures, which acts as a false barrier to its landing, so its kinetics means little for bulky precursors.", "network": "The steps were listed by rule: the loss of each ligand, the scissions of small fragments, chosen transfers of H and of ligands, and the ways to volatile products. A step outside that list may be faster. A metal complex or silane that any of our cycles doses is taken only in the pose in which it lands, even where a step makes it on the face. Some have a form that is lower by 0.2 to about 2 eV, so such a step can be far too slow. A larger ligand breaks down only by the one or two routes that a rough search with the learned potential PET-MAD found easiest, and takes H in one order. That choice matters: for one Ru precursor, adding other cycles' carbon fragments cut the growth 7 to 600 times, and the precursor's own deposition thousands of times.", "rates": "Harmonic transition-state theory, on the adsorbates' own modes less a saddle's lowest, with those under 50 cm⁻¹ raised to that, and ideal gases with their full entropy. There's no tunnelling, and equivalent paths count once. Diffusion and a molecule's landing in its adsorbed state are assumed to have no barrier. An atom joins or leaves a solid, with no barrier, as a bare adatom. On a flat face a lone one usually lies well above the solid, so the last ligand may leave more easily at a real step or island. A metal atom can also do so with one of the face's O, as at a kink, and in a further run with one halogen. Either can give etching, which may or may not be real. Where DFT's layers of a compound film's own elements, or of Al or Zn, gather into islands, atoms also pass straight between those and the solids, which can speed etching as well as growth, though a step's values are a lone adatom's. Other atoms first have to leave theirs.", "simulation": "Our own mean-field rate equations, with 15 sites a nm² and nothing fitted to measurements, ran from the clean face for up to 100 cycles. Residues can go on building up for thousands, so even a growth that isn't marked as still changing may later fall, or stop. By-products never return, one with a metal, Si or B but no C or H leaves no faster than its vapour pressure in that functional allows (where it isn't also a reactant, and the calculated solids and 100 Pa of O2 can make it up; RPBE's is often many powers of ten above the others', and can give false etching), and the face keeps its structure. In a cycle, residues stay on top and block the face, and a solid that their chemical potentials favour is only noted. The precursor was also run by itself, on the steps that all its cycles on this face share, and once more with its metal's carbides, nitrides, oxides and phosphides free to grow and one atomic layer of the film within reach. Any carbon of its own can also become graphite, with no barrier, in a third such run, and in no other. In those three its own O, and its N except on a nitride, are crowded as its other fragments are. No other solid has a surface of its own, so the model can miss the growth of an oxide that ends a real window. The cycles ended sooner only where they repeated exactly, or were very slow to integrate. Any others are marked as still changing if their deposit varied by over 5% plus 0.005 atoms a nm² in the last 30, unless they swing. A swing's mean can depend on the time steps. Bare foreign adatoms that are under 1e-20 a site name no solid, unless the face also holds islands of them, or bare carbon chains.", "crowding": "A fragment's binding weakens as in DFT's layers of it, or of one with the same two or more atoms other than H, and steeply beyond the densest, which a small cell can make too sharp for a large ligand. Any other, and NH3, is raised by the layer's spreading pressure times its van der Waals footprint, and if it's volatile by at most its binding. Any attraction in DFT's layers is left out, unless single atoms gather into islands. A gas with a calculated vapour pressure counts as volatile above 1e-4 Pa, a sharp switch that can itself start or stop the growth. Only this cycle's own layers lend their curves, so another cycle on this face may crowd the same fragment differently. A molecule that may lie on top of the layer takes almost no room, so one that evaporates slowly can pile up past a layer. A metal complex's saddle is raised as its reactants are, and any other by the mean of its two sides. There are no hydrogen bonds between unlike species, so NH3 and H2O are hindered too much. In 5678 of our rev-vdW-DF2 calculations of a fragment or a saddle in a layer of another, made after this rule was chosen, the mean rise was 0.52 eV, and 0.80 eV by this rule, whose mean error was 0.50 eV (77% of the rises' mean size). 40% of those layers were of O, CO, Cl or F, and 75% on pure metals. A full layer can jam, since a step's products need their whole size in it, which can give a false lack of growth. Growth can be very sensitive to those sizes: making one residue 7% smaller cut one cycle's a hundredfold, and giving fragments that differ only in H their own sizes, in place of one, moved some onsets by over 200 K, in several functionals alike. The model also assumes that H crowds only H, that bare metal atoms crowd only each other, that a co-reactant's own O, N, halogen, Si, B, Al or Zn species crowd only each other (but for O beside a halide or oxide precursor), and that all the rest crowd each other. In DFT's layers those groups do crowd each other. The assumption stands in for a real layer's defects and for reactions on top of it, so the groups' amounts can add up to more than a real face holds. One further run has a single group. Where a layer was calculated in two cells, and its lone fragment binds more strongly in the wider one than in the narrower, that gain is left out, as is any smaller repulsion."}, "checks_against_measurements": ["This model missed our pass mark against published processes (70% of each outcome right, and temperatures within 50 K, better than guessing their median and 75% in order). So did an earlier version, whose cases guided its changes. It ran at its own doses, on flat faces, and is fitted to no case, but wasn't built blind to any. Growth counted, self-limited or not, at any temperature that the paper tried, unless one foreign solid stayed favoured. The figures are rev-vdW-DF2's. Its new cases are too few for a pass. Of 6 processes that grew the metal, it grew it in 3, but all of those are just old cases with one more dose. In 6 that grew an oxide or a nitride, it grew no metal, but nothing else either. For 7 precursors, its temperatures of decomposition were a mean 219 K from the published ones (42% of the absolute temperature; +162 K with its sign), or 120 K (23%; +40 K) if their carbon can become graphite, against 85 K for guessing their median. Many of the published ones are only upper bounds, and one is disputed. On the old cases, which are no test of the changes, it grew the metal in 19 of the 24 that did (RPBE in 4, and rev-vdW-DF2 in 2 if every adsorbate crowds every other), and wrongly in 3 of the 11 that didn't. It was off by 78 K (16%; +58 K) in 18 lowest reported temperatures of growth, against 47 K for guessing, and by 267 K (50%; +255 K) in 8 of decomposition, or 126 K (24%; +37 K) with graphite, against 86 K. Temperatures outside 50 to 650 °C count as those ends, and without graphite 9 of the 15 precursors didn't decompose below 650 °C. Most of the processes that grew the metal burn the ligands of Ru, Rh or Ir, and none confirms the model's growth from a chloride, or of a silicide or an aluminide.", "The model also missed our pass mark on published processes for Co, Cu, Ni, Pt, W and four nitrides, with no silicide or aluminide among them. They were listed beforehand, but the model was then changed after runs on closely related cycles, and a few weren't calculated. In rev-vdW-DF2 it grew the metal in 13 of 15 that did (7 if every adsorbate crowds every other, and 4 in RPBE), though two of those were only a Cu precursor's own decomposition. The count stayed at 13 until more of nitrogen's steps were added, which made it 14, but that came after these results had been seen, so the gain is no test. It grew the metal in just 2 of 12 more that had been set aside as poorer tests. It grew a conducting nitride in 2 of 10 that did, and only from 450 °C. Of 28 that gave an oxide, another nitride or nothing, it wrongly grew the conductor in 11 (4 with that crowding), and nothing in 14. With O₂ or O₃ as the only co-reactant, all 12 processes of Co, Cu, Ni and W really gave oxides, but it gave the metal in 7. It was off by a mean 122 K (23% of the absolute temperature; +89 K with its sign) in 11 lowest reported temperatures of growth, most of all on the nitrides, against 79 K for guessing their median. In 11 temperatures of decomposition, many only bounds and none on Cu or Ni, it was off by 264 K (51%; +264 K), or 135 K (26%; +84 K) with graphite, against 66 K. Those figures count as 650 °C the 2 that didn't grow below that, and the 7 that didn't decompose (1 with graphite).", "Against the tabulated enthalpies of 26 whole reactions of 12 precursors (halides, carbonyls and RuO₄), for each molecule of precursor, the mean absolute error was 1.57 eV (47% of the mean size) in rev-vdW-DF2, 1.59 (47%) in r²SCAN+rVV10, 1.94 (57%) in optB88-vdW and 1.76 (52%) in RPBE. Every one was too far uphill in every method, so the methods' spread doesn't show this error. VASP repeated three of them in all but RPBE, and was a further 0.05 to 0.36 eV uphill (2% to 13% of the error). In rev-vdW-DF2, 93 differences between them of over 0.3 eV (5.1 on average) were 15% off, and 95% had the right sign. So rev-vdW-DF2 missed our pass mark (0.5 eV and 15%). For 3 that burn two precursors' ligands, the mean absolute error was 5.53 eV (8.9% of the mean size) in rev-vdW-DF2, 4.46 (7.1%) in r²SCAN+rVV10, 5.67 (9.1%) in optB88-vdW and 4.88 (7.8%) in RPBE. So rev-vdW-DF2 missed our pass mark (the same).", "Against 15 barriers of small molecules on Ru, Rh, Ir and NiAl, derived from measurements (three are those of functionals that match molecular beams, one of them RPBE), the mean absolute error was 0.41 eV (46% of the mean size) in rev-vdW-DF2, 0.50 (55%) in r²SCAN+rVV10, 0.35 (39%) in optB88-vdW and 0.16 (18%) in RPBE. On average rev-vdW-DF2 put the 7 from the gas 0.56 eV (77%) too low, the 5 splittings on the surface 0.29 eV (31%) too low and the 3 recombinations 0.28 eV (22%) too high. In rev-vdW-DF2, 29 differences between them of over 0.2 eV (0.87 on average) were 58% off, and 86% had the right sign. So rev-vdW-DF2 missed our pass mark (0.2 eV and 25%, with differences under 50% off and 85% right in sign). RPBE met it. Trends between faces are barely tested. No measured case had a halogen, a precursor or a large ligand, or was on Mo or a silicide.", "Against 9 binding energies of H, O and small molecules on Ru, Rh and Ir, derived from measurements, the mean absolute error was 0.33 eV (29% of the mean size) in rev-vdW-DF2, 0.49 (43%) in r²SCAN+rVV10, 0.33 (29%) in optB88-vdW and 0.29 (25%) in RPBE. In rev-vdW-DF2, all of them were too strong. RPBE's error is mostly that of NH₃ and two alkanes, which it binds too weakly or not at all. In rev-vdW-DF2, 7 differences between them of over 0.2 eV (0.61 on average) were 25% off, and 100% had the right sign. So rev-vdW-DF2 missed our pass mark (0.2 eV and 25%, with differences under 50% off and 85% right in sign). Trends between faces are barely tested. No measured case had a halogen, a precursor or a large ligand, or was on Mo or a compound."], "this_network": {"fragments": 82, "steps": {"with a saddle": 117, "with no saddle on their lowest proposed path": 1, "with an estimated top": 2}, "layers": 14}, "how_steps_are_given": "Each functional's list is the reaction energy and the barrier (electronic, in eV), and log10 of the rate constant per second at 200, 300 and 400 °C. All are for the bare face, and count from reactants that lie apart, so crowding changes them. A rate is the constant times each reactant's coverage, and a landing's is for one site at its dose's pressure. The bonds and the prefactor are rev-vdW-DF2's, and the prefactor goes with the electronic barrier at 300 °C. The lists of fastest steps rank only scissions, chosen transfers and desorption, and not additions or most other reverse steps, which may be faster.", "cycle": {"simulation": "rev-vdW-DF2's at 350 °C", "outcome": "self-limited growth, with solid C favoured", "its last cycle's balance for each Rh atom, to two figures, without traces but with side reactions, which an endless supply of gas can make huge": "Rh(C2H4)2Cp(g) + 57 HCOOH(g) → Rh(s) + 1.9 C2H4(g) + 50 CO2(g) + 12 CO(g) + 57 H2(g) + 2.2 H2O(g)", "route": "One closed route along that cycle's net flows, for one unit of Rh. Others run beside it, so its net reaction needn't be the balance.", "net": {"reaction": "Rh(C2H4)2Cp(g) + 5 HCOOH(g) → Rh(s) + 2 C2H4(g) + 10 CO(g) + 15/2 H2(g)", "electronic energy, and free energy at 200, 300 and 400 °C with each gas at 1 bar, in eV": {"rev-vdW-DF2": [11.99, 0.83, -1.06, -2.96], "r²SCAN+rVV10": [13.15, 2.0, 0.1, -1.8], "optB88-vdW": [11.06, -0.1, -1.99, -3.89], "RPBE": [10.0, -1.16, -3.05, -4.95]}, "agreement": "The functionals disagree on the sign at 300 °C, where they differ by up to 3.15 eV, or 203% of its mean size.", "by_other_methods": {"about": "Enthalpy at 298 K, partly from measurement. The gases and the solid's free atoms are in each method, in Gaussians, with rev-vdW-DF2's vibrations. The atoms condense by their elements' measured enthalpies of sublimation (CRC Handbook, 2000), and a compound forms from its elements in rev-vdW-DF2. It has no spin–orbit coupling, whose lowering of a heavy atom would put deposition further downhill. No rate or simulation uses it. Against the tabulated enthalpies of 12 reductions of gaseous halides and oxides by H₂, the mean absolute error was 0.46 eV (20% of the mean size) in ωB97M-V, 0.55 (23%) in ωB97M(2) and 0.35 (15%) in CCSD(T). So ωB97M-V missed our pass mark (0.5 eV and 15%). On the 26 reactions by which the slabs' methods were checked, the mean absolute error was 0.72 eV (21% of the mean size) in ωB97M-V, 0.85 (25%) in ωB97M(2) and 0.32 (9.4%) in CCSD(T). On the 3 that burn ligands, the mean absolute error was 1.68 eV (2.7% of the mean size) in ωB97M-V, 1.68 (2.7%) in ωB97M(2) and 0.32 (2.1%) in CCSD(T) (on the 1 that gave a value). No scored case had Rh or Ir.", "enthalpy_at_25_°C_eV": {"CCSD(T)": 6.71, "ωB97M-V": 7.01, "ωB97M(2)": 7.35}}}, "doses": [{"dose": "Rh(C2H4)2Cp", "sum": "Rh(C2H4)2Cp(g) → Rh(s) + CHCCHC* + 2 C2H4(g) + 3/2 H2(g) + C*", "steps": [{"step": "Rh(C2H4)2Cp(g) → Rh(C2H4)2(Cp)*", "rev-vdW-DF2": [-3.41, 0.0, 3.7, 3.7, 3.7], "r²SCAN+rVV10": [-4.07, 0.0, 3.7, 3.7, 3.7], "optB88-vdW": [-3.25, 0.0, 3.7, 3.7, 3.7], "RPBE": [-0.74, 0.0, 3.7, 3.7, 3.7]}, {"step": "Rh(C2H4)2(Cp)* → Rh(C2H4)2* + (Cp)*", "rev-vdW-DF2": [-1.25, 0.21, 10.4, 10.8, 11.1], "r²SCAN+rVV10": [-1.26, 0.25, 10.0, 10.5, 10.9], "optB88-vdW": [-1.31, 0.12, 11.4, 11.6, 11.8], "RPBE": [-1.47, 0.06, 12.0, 12.1, 12.2], "bonds_at_the_saddle": "Rh–C 2.81 Å", "log10_prefactor": 12.7}, {"step": "Rh(C2H4)2* → Rh(C2H4)* + C2H4*", "rev-vdW-DF2": [-0.01, 0.25, 10.6, 11.1, 11.4], "r²SCAN+rVV10": [0.04, 0.28, 10.3, 10.8, 11.2], "optB88-vdW": [-0.06, 0.21, 11.0, 11.4, 11.8], "RPBE": [-0.17, 0.17, 11.4, 11.8, 12.0], "bonds_at_the_saddle": "Rh–C 3.14 Å", "log10_prefactor": 13.3}, {"step": "(Cp)* → CHCHCHCHCH*", "rev-vdW-DF2": [0.54, 1.02, 2.1, 3.9, 5.2], "r²SCAN+rVV10": [0.43, 1.01, 2.1, 3.9, 5.2], "optB88-vdW": [0.61, 1.06, 1.7, 3.6, 4.9], "RPBE": [0.67, 1.07, 1.6, 3.5, 4.8], "bonds_at_the_saddle": "C–C 2.03 Å", "log10_prefactor": 12.8}, {"step": "CHCHCHCHCH* → CHCHCCHCH* + H*", "rev-vdW-DF2": [-0.42, 0.14, 12.4, 12.6, 12.7], "r²SCAN+rVV10": [-0.47, 0.14, 12.5, 12.6, 12.7], "optB88-vdW": [-0.42, 0.17, 12.1, 12.3, 12.5], "RPBE": [-0.39, 0.18, 12.0, 12.2, 12.4], "bonds_at_the_saddle": "C–H 1.53 Å", "log10_prefactor": 13.8}, {"step": "CHCHCCHCH* → CHCHCCHC* + H*", "rev-vdW-DF2": [0.38, 0.99, 3.9, 5.5, 6.7], "r²SCAN+rVV10": [0.3, 0.96, 4.2, 5.8, 6.9], "optB88-vdW": [0.46, 1.07, 3.0, 4.8, 6.1], "RPBE": [0.43, 1.03, 3.4, 5.2, 6.4], "bonds_at_the_saddle": "C–H 1.59 Å", "log10_prefactor": 14.2}, {"step": "CHCHCCHC* → CHCCHC* + CH*", "rev-vdW-DF2": [-0.61, 0.96, 4.0, 5.7, 6.8], "r²SCAN+rVV10": [-0.67, 1.0, 3.6, 5.3, 6.5], "optB88-vdW": [-0.46, 1.14, 2.1, 4.1, 5.5], "RPBE": [-0.57, 1.03, 3.3, 5.1, 6.3], "bonds_at_the_saddle": "C–C 1.71 Å", "log10_prefactor": 14.1}, {"step": "Rh(C2H4)* → Rh* + C2H4*", "rev-vdW-DF2": [0.1, 8.7, 9.4, 9.8], "r²SCAN+rVV10": [0.07, 0.32, 9.3, 9.8, 10.2], "optB88-vdW": [0.1, 0.38, 8.6, 9.3, 9.7], "RPBE": [0.33, 0.65, 5.8, 6.9, 7.7], "bonds_at_the_saddle": "Rh–C 3.19 Å", "log10_prefactor": 12.6}, {"step": "C2H4* → C2H4(g)", "times": "2", "rev-vdW-DF2": [1.43, 1.43, 1.3, 3.9, 5.6], "r²SCAN+rVV10": [1.67, 1.67, -1.2, 1.8, 3.9], "optB88-vdW": [1.4, 1.4, 1.7, 4.2, 5.9], "RPBE": [0.66, 0.66, 9.5, 10.6, 11.4], "log10_prefactor": 16.5}, {"step": "CH* → C* + H*", "rev-vdW-DF2": [-0.2, 0.64, 7.6, 8.6, 9.3], "r²SCAN+rVV10": [-0.31, 0.61, 8.0, 9.0, 9.6], "optB88-vdW": [-0.14, 0.74, 6.7, 7.8, 8.7], "RPBE": [-0.11, 0.73, 6.7, 7.9, 8.7], "bonds_at_the_saddle": "C–H 1.39 Å", "log10_prefactor": 14.3}, {"step": "2 H* → H2*, with no saddle by assumption", "times": "3/2", "note": "Many starts of H2* fell apart as they relaxed on the learned potential PET-MAD, so the simulation lets it split and rejoin with no saddle, beside any path that has one. DFT didn't test that.", "reaction_energy_eV": {"rev-vdW-DF2": 0.99, "r²SCAN+rVV10": 1.2, "optB88-vdW": 0.89, "RPBE": 0.8}}, {"step": "H2* → H2(g)", "times": "3/2", "rev-vdW-DF2": [0.05, 0.05, 11.3, 11.2, 11.2], "r²SCAN+rVV10": [0.08, 0.08, 11.0, 11.0, 11.0], "optB88-vdW": [0.07, 0.07, 11.1, 11.1, 11.1], "RPBE": [-0.05, 0.0, 12.4, 12.1, 11.9], "log10_prefactor": 11.7}, {"step": "Rh* → Rh(s)", "reaction_energy_eV": {"rev-vdW-DF2": -0.83, "r²SCAN+rVV10": -0.84, "optB88-vdW": -0.76, "RPBE": -0.67}}]}, {"dose": "HCOOH", "sum": "CHCCHC* + 5 HCOOH(g) + C* → 10 CO(g) + 6 H2(g)", "steps": [{"step": "CHCCHC* → CHCCH* + C*", "rev-vdW-DF2": [-0.34, 0.83, 4.8, 6.3, 7.3], "r²SCAN+rVV10": [-0.46, 0.79, 5.1, 6.6, 7.6], "optB88-vdW": [-0.3, 0.9, 4.0, 5.6, 6.8], "RPBE": [-0.29, 0.9, 4.0, 5.6, 6.8], "bonds_at_the_saddle": "C–C 1.89 Å", "log10_prefactor": 13.5}, {"step": "HCOOH(g) → HCOOH*", "times": "5", "rev-vdW-DF2": [-0.79, 0.0, 5.1, 5.0, 5.0], "r²SCAN+rVV10": [-0.98, 0.0, 5.1, 5.0, 5.0], "optB88-vdW": [-0.82, 0.0, 5.1, 5.0, 5.0], "RPBE": [-0.17, 0.0, 3.3, 3.2, 3.1]}, {"step": "CHCCH* → CHC* + CH*", "rev-vdW-DF2": [-0.73, 0.86, 4.3, 5.8, 6.9], "r²SCAN+rVV10": [-0.85, 0.86, 4.3, 5.8, 6.9], "optB88-vdW": [-0.63, 0.95, 3.4, 5.1, 6.3], "RPBE": [-0.68, 0.93, 3.6, 5.2, 6.4], "bonds_at_the_saddle": "C–C 1.79 Å", "log10_prefactor": 13.4}, {"step": "HCOOH* → COOH* + H*", "times": "5", "rev-vdW-DF2": [-0.78, 0.22, 10.2, 10.4, 10.6], "r²SCAN+rVV10": [-1.0, 0.07, 11.8, 11.7, 11.7], "optB88-vdW": [-0.67, 0.32, 9.2, 9.6, 9.9], "RPBE": [-0.4, 0.56, 6.6, 7.4, 8.0], "bonds_at_the_saddle": "C–H 1.32 Å", "log10_prefactor": 12.4}, {"step": "COOH* → CO* + OH*", "times": "5", "rev-vdW-DF2": [-0.6, 0.59, 7.4, 8.5, 9.2], "r²SCAN+rVV10": [-0.63, 0.66, 6.7, 7.9, 8.8], "optB88-vdW": [-0.68, 0.53, 8.0, 9.0, 9.7], "RPBE": [-0.75, 0.43, 9.1, 9.9, 10.5], "bonds_at_the_saddle": "C–O 1.47 Å", "log10_prefactor": 13.7}, {"step": "CHC* → CH* + C*", "rev-vdW-DF2": [-0.84, 1.13, 1.2, 3.2, 4.6], "r²SCAN+rVV10": [-0.97, 1.11, 1.4, 3.4, 4.8], "optB88-vdW": [-0.72, 1.21, 0.3, 2.5, 4.0], "RPBE": [-0.74, 1.21, 0.4, 2.5, 4.1], "bonds_at_the_saddle": "C–C 1.92 Å", "log10_prefactor": 13.1}, {"step": "CH* → C* + H*", "times": "2", "values": "as above"}, {"step": "OH* → H* + O*", "times": "5", "rev-vdW-DF2": [0.03, 0.86, 5.6, 6.9, 7.8], "r²SCAN+rVV10": [-0.03, 0.95, 4.7, 6.1, 7.2], "optB88-vdW": [0.06, 0.92, 5.0, 6.4, 7.4], "RPBE": [0.17, 0.95, 4.6, 6.1, 7.1], "bonds_at_the_saddle": "O–H 1.44 Å", "log10_prefactor": 14.5}, {"step": "C* + O* → CO*", "times": "5", "rev-vdW-DF2": [-0.24, 1.76, -6.1, -2.8, -0.5], "r²SCAN+rVV10": [-0.05, 1.95, -8.1, -4.5, -2.0], "optB88-vdW": [1.76, -6.1, -2.8, -0.5], "RPBE": [-0.64, 1.67, -5.1, -2.0, 0.2], "bonds_at_the_saddle": "C–O 1.87 Å", "log10_prefactor": 12.6}, {"step": "CO* → CO(g)", "times": "10", "rev-vdW-DF2": [2.12, 2.12, -6.1, -2.3, 0.3], "r²SCAN+rVV10": [2.33, 2.33, -8.4, -4.2, -1.3], "optB88-vdW": [2.06, 2.06, -5.5, -1.8, 0.7], "RPBE": [1.66, 1.66, -1.3, 1.7, 3.7], "log10_prefactor": 16.3}, {"step": "2 H* → H2*, with no saddle by assumption", "times": "6", "values": "as above"}, {"step": "H2* → H2(g)", "times": "6", "values": "as above"}]}]}, "competing_reactions": {"fastest_steps_of_each_reactant_and_ligand": {"Rh(C2H4)2(Cp)*": [{"step": "Rh(C2H4)2(Cp)* → Rh(C2H4)(Cp)* + C2H4*", "rev-vdW-DF2": [-0.97, 0.03, 12.9, 12.9, 12.8], "r²SCAN+rVV10": [-1.02, 0.01, 13.0, 13.0, 12.9], "optB88-vdW": [-0.99, 0.03, 12.9, 12.8, 12.8], "RPBE": [-0.92, 0.23, 10.8, 11.1, 11.3], "bonds_at_the_saddle": "Rh–C 2.72 Å", "log10_prefactor": 13.1}, {"step": "Rh(C2H4)2(Cp)* → Rh(C2H4)2* + (Cp)*", "values": "as above"}, {"step": "Rh(C2H4)2(Cp)* → Rh(cyclo[CCHCHCHCH])(C2H4)2* + H*", "rev-vdW-DF2": [-0.63, 0.44, 9.4, 9.9, 10.3], "r²SCAN+rVV10": [-0.61, 0.38, 10.0, 10.4, 10.7], "optB88-vdW": [-0.64, 0.54, 8.4, 9.1, 9.6], "RPBE": [-0.64, 0.64, 7.3, 8.1, 8.8], "bonds_at_the_saddle": "C–H 1.54 Å", "log10_prefactor": 13.8}, {"step": "Rh(C2H4)2(Cp)* → Rh(C2H4)2Cp(g)", "rev-vdW-DF2": [3.41, 3.41, -19.1, -12.6, -8.1], "r²SCAN+rVV10": [4.07, 4.07, -26.1, -18.4, -13.0], "optB88-vdW": [3.25, 3.25, -17.3, -11.2, -6.9], "RPBE": [0.74, 0.74, 9.3, 10.8, 11.9], "log10_prefactor": 17.4}], "HCOOH*": [{"step": "HCOOH* → HCOO* + H*", "rev-vdW-DF2": [-0.68, 0.4, 10.5, 11.0, 11.3], "r²SCAN+rVV10": [-0.82, 0.41, 10.4, 10.9, 11.2], "optB88-vdW": [-0.69, 0.41, 10.5, 10.9, 11.2], "RPBE": [-0.5, 0.46, 9.8, 10.4, 10.8], "bonds_at_the_saddle": "O–H 1.48 Å", "log10_prefactor": 14.5}, {"step": "HCOOH* → COOH* + H*", "values": "as above"}, {"step": "HCOOH* → HCOOH(g)", "rev-vdW-DF2": [0.79, 0.79, 8.2, 9.5, 10.4], "r²SCAN+rVV10": [0.98, 0.98, 6.1, 7.8, 9.0], "optB88-vdW": [0.82, 0.82, 7.8, 9.2, 10.1], "RPBE": [0.17, 0.17, 13.0, 13.1, 13.1], "log10_prefactor": 16.4}], "C2H4*": [{"step": "C2H4* → CH2CH* + H*", "rev-vdW-DF2": [-0.2, 0.38, 10.0, 10.4, 10.7], "r²SCAN+rVV10": [-0.32, 0.3, 10.9, 11.2, 11.4], "optB88-vdW": [-0.06, 0.52, 8.5, 9.2, 9.7], "RPBE": [0.02, 0.57, 8.0, 8.8, 9.3], "bonds_at_the_saddle": "C–H 1.56 Å", "log10_prefactor": 13.8}, {"step": "C2H4* → C2H4(g)", "values": "as above"}, {"step": "C2H4* → 2 CH2*", "rev-vdW-DF2": [0.19, 1.16, 1.0, 3.0, 4.4], "r²SCAN+rVV10": [-0.02, 1.15, 1.1, 3.1, 4.5], "optB88-vdW": [0.45, 1.23, 0.2, 2.4, 3.9], "RPBE": [0.47, 1.29, -0.3, 1.9, 3.5], "bonds_at_the_saddle": "C–C 2.04 Å", "log10_prefactor": 13.2}], "(Cp)*": [{"step": "(Cp)* → CHCHCHCHCH*", "values": "as above"}, {"step": "(Cp)* → cyclo[CCHCHCHCH]* + H*", "rev-vdW-DF2": [0.83, 1.32, 0.3, 2.5, 4.1], "r²SCAN+rVV10": [0.79, 1.3, 0.5, 2.7, 4.2], "optB88-vdW": [0.85, 1.41, -0.7, 1.7, 3.4], "RPBE": [0.87, 1.39, -0.4, 1.9, 3.6], "bonds_at_the_saddle": "C–H 1.68 Å", "log10_prefactor": 14.1}]}, "the_precursor_alone": {"about": "One dose and purge of the precursor on the clean face at 400 °C, in rev-vdW-DF2's simulation.", "gases_given_off_less_taken_up_per_nm2": {"H2(g)": 8.3, "Rh(C2H4)2Cp(g)": -1.8, "C2H4(g)": 0.83, "CpH(g)": 0.015}, "left_on_each_nm2": {"C*": 7.5, "CCHCHC*": 1.4, "CHCCHC*": 0.41}, "one_of_its_routes": "Rh(C2H4)2Cp(g) → Rh(s) + CHCCHC* + 2 C2H4(g) + 3/2 H2(g) + C*", "steps": [{"step": "Rh(C2H4)2Cp(g) → Rh(C2H4)2(Cp)*", "values": "as above"}, {"step": "Rh(C2H4)2(Cp)* → Rh(C2H4)(Cp)* + C2H4*", "values": "as above"}, {"step": "Rh(C2H4)(Cp)* → Rh(Cp)* + C2H4*", "rev-vdW-DF2": [0.23, 0.64, 6.0, 7.2, 8.0], "r²SCAN+rVV10": [0.38, 0.7, 5.3, 6.6, 7.5], "optB88-vdW": [0.1, 0.6, 6.4, 7.5, 8.3], "RPBE": [-0.54, 0.61, 6.3, 7.5, 8.3], "bonds_at_the_saddle": "Rh–C 3.10 Å", "log10_prefactor": 12.8}, {"step": "Rh(Cp)* → Rh* + (Cp)*", "rev-vdW-DF2": [-0.43, 0.63, 5.9, 6.9, 7.6], "r²SCAN+rVV10": [-0.52, 0.53, 6.9, 7.7, 8.3], "optB88-vdW": [-0.39, 0.69, 5.3, 6.4, 7.2], "RPBE": [0.15, 1.29, -1.1, 1.1, 2.7], "bonds_at_the_saddle": "Rh–C 3.10 Å", "log10_prefactor": 12.4}, {"step": "(Cp)* → CHCHCHCHCH*", "values": "as above"}, {"step": "CHCHCHCHCH* → CHCHCCHCH* + H*", "values": "as above"}, {"step": "CHCHCCHCH* → CHCHCCHC* + H*", "values": "as above"}, {"step": "CHCHCCHC* → CHCCHC* + CH*", "values": "as above"}, {"step": "C2H4* → C2H4(g)", "times": "2", "values": "as above"}, {"step": "CH* → C* + H*", "values": "as above"}, {"step": "2 H* → H2*, with no saddle by assumption", "times": "3/2", "values": "as above"}, {"step": "H2* → H2(g)", "times": "3/2", "values": "as above"}, {"step": "Rh* → Rh(s)", "values": "as above"}]}, "by_thermodynamics": {"about": "Each reactant's most favourable overall reaction by itself or with the film, whatever its rate, among the calculated solids and this network's gases, by rev-vdW-DF2's free energy at 300 °C.", "Rh(C2H4)2Cp": {"reaction": "Rh(C2H4)2Cp(g) → Rh(s) + 23/4 C(s) + 13/4 CH4(g)", "electronic energy, and free energy at 200, 300 and 400 °C with each gas at 1 bar, in eV": {"rev-vdW-DF2": [-4.73, -6.01, -6.25, -6.48], "r²SCAN+rVV10": [-4.85, -6.12, -6.36, -6.59], "optB88-vdW": [-4.82, -6.1, -6.34, -6.57], "RPBE": [-3.99, -5.27, -5.51, -5.74]}, "agreement": "The functionals agree on the sign at 300 °C, where they differ by up to 0.85 eV, or 14% of its mean size."}, "HCOOH": {"reaction": "HCOOH(g) → 3/4 CO2(g) + 1/4 CH4(g) + 1/2 H2O(g)", "electronic energy, and free energy at 200, 300 and 400 °C with each gas at 1 bar, in eV": {"rev-vdW-DF2": [-0.48, -0.78, -0.84, -0.9], "r²SCAN+rVV10": [-0.51, -0.81, -0.87, -0.93], "optB88-vdW": [-0.5, -0.8, -0.86, -0.92], "RPBE": [-0.62, -0.92, -0.98, -1.04]}, "agreement": "The functionals agree on the sign at 300 °C, where they differ by up to 0.14 eV, or 16% of its mean size."}}, "decomposition_in_the_gas": {"method": "Single points in Gaussian bases in our DFT code, on PBE0-D3(BJ) structures, for the single steps that a search with the learned potential OrbMol-v2 found likeliest. Saddles have transition-state theory's rates, and bonds that break without one a ceiling, from rejoining at every collision. The rates are for 10 Pa of the vapour in 100 Pa of N2, and are forward ones alone, so less is lost where the products rejoin. Surfaces, chains and routes of several steps aren't counted, and can be far faster. Against 5 measured rates of silanes' and aluminium alkyls' eliminations at high pressure, the rates were off by a mean factor of 18.1 in ωB97M-V, 19.8 in PBE0-D3(BJ) and 86.0 in r²SCAN-D4. As free-energy barriers, in ωB97M-V, 8 differences between them of over 0.2 eV (0.68 on average) were 29% off, and 100% had the right sign. So ωB97M-V missed our pass mark (tenfold, with differences under 50% off and 85% right in sign). No transition metal's rate was checked, nor the slowing at low pressure. These rates aren't in the simulation.", "Rh(C2H4)2Cp": {"fastest_at_400_°C": "Rh(C2H4)2Cp → Rh(C2H4)Cp + C2H4", "log10 of a ceiling on the calculated channels' forward rate per second at 200, 300 and 400 °C": {"ωB97M-V": [0.8, 3.8, 5.6], "PBE0-D3(BJ)": [-0.7, 2.6, 4.8], "r²SCAN-D4": [-1.7, 1.7, 4.1], "ωB97M(2)": [-1.8, 1.7, 4.1], "CCSD(T)": [-0.9, 2.4, 4.7]}}, "HCOOH": {"fastest_at_400_°C": "HCOOH → H2O + CO", "log10 of the calculated channels' forward rate per second at 200, 300 and 400 °C": {"ωB97M-V": [-18.4, -13.1, -9.4], "PBE0-D3(BJ)": [-18.0, -12.8, -9.1], "r²SCAN-D4": [-16.7, -11.7, -8.2], "ωB97M(2)": [-18.3, -13.0, -9.3], "CCSD(T)": [-18.4, -13.1, -9.3]}}}}, "simulated_growth": {"about": "Simulated every 25 °C. Growth is the metal's atoms a nm² in the last cycle, and counts from 0.15. It's unlimited, as in chemical vapour deposition, if it's over 30 or if a dose of the precursor by itself still deposits over a quarter as much after 200 to 1,900 s of it, on the shared steps, which lack any traps or routes that this cycle's add. That deposit may then still be changing, by tenfold or more. What one reactant deposits otherwise is named at about that share, and etching is a net loss of the metal. Such rates assume an endless supply of gas. Self-limited growth needn't be saturated, since the cycle may clear the residues that stop a reactant by itself. A window is where growth is self-limited, the metal's share of the deposit is within 9 at.% of the film's, the precursor doesn't go on depositing with its residues, and no foreign solid is named. One is named only if it's favoured at the end of every dose (in unlimited growth, of the precursor's), among the elements and the incomplete set of compounds, nearly all binary, that were calculated. The face also has to hold over one atom a nm² of each of its foreign elements, even if only in whole ligands, so a solid may be favoured within a window too. Of several, the one that gains most for each of its atoms is named, though another may be more stable. Where the cycles swing, and no solid passes that test in all of them, one that passes it in over half of them is named. All four functionals put every checked deposition from a halide, a carbonyl or RuO4 too far uphill, by about half of its enthalpy's mean size, so a lack of growth, or etching, may be false even where they agree.", "doubt": "As the precursor lands, a ligand already lets go of much of its hold on the metal, so its binding includes that, and its first barriers aren't those of the whole molecule. Whether a search finds such a form is partly chance, and can make similar precursors' binding differ by over 2 eV. The precursor's carbon has no sink in the model's main runs, so any that stays shuts the face, and limits the growth by assumption. A lack of deposition by the precursor alone, or a window's upper end, is therefore no sign that it's stable. In the other limit, if its carbon can also become graphite with no barrier, which may be too easy, the precursor alone first goes on depositing at 225 °C in rev-vdW-DF2. Only bare C atoms and chains become graphite, so any other fragments can jam the face, and delay that by over 100 K. At 400 and 475 °C in rev-vdW-DF2; 375 to 400 and 475 °C in optB88-vdW the cycles don't settle, but swing, and their mean is given. Such swings need the model's uniform layer, and may not be real.", "rev-vdW-DF2": {"outcomes": {"50 to 300 °C": "no growth of Rh, with solid C favoured", "325 to 375 °C": "self-limited growth, with solid C favoured", "400 °C": "no growth of Rh, with solid C favoured", "425 to 450 °C": "self-limited growth, with solid C favoured", "475 to 650 °C": "self-limited growth"}, "°C": [100, 150, 200, 250, 300, 350, 400], "Rh in a cycle": [0, 0, 0, 0, 0.071, 0.53, 0.099], "Rh from the precursor alone, with no sink for its carbon": [0, 0, 0, 0, 0, 0, 0], "Rh from the precursor alone, if its residues can form solids, and its carbon graphite, with no barrier": [0, 0.025, 0.077, 7.5, 64, 42, 62], "where_the_layer_swings_from_cycle_to_cycle_so_that_the_last_ones'_mean_is_given": "400 to 475 °C", "C left in broken ligands by its first dose": [13, 15, 15, 15, 15, 15, 15], "at_300_°C_where_the_cycles_give_no_growth": {"left_on_each_nm2": {"CCHCHC*": 3.1, "C*": 3.1, "CHCCHC*": 0.13}, "most_limiting_step": "C* + O* → CO*, in the dose and purge of HCOOH. Its barrier on the bare face is 1.76 eV. Made ten times faster both ways, it raises the growth a few cycles later from 0.071 to 0.24, the most of 29 tried that pile up no residue. Over the last 20 of 200 more cycles the mean growth is 0.23 with that haste, and 0.071 without."}}, "r²SCAN+rVV10": {"outcomes": {"50 to 325 °C": "no growth of Rh, with solid C favoured", "350 to 425 °C": "self-limited growth, with solid C favoured", "450 to 650 °C": "self-limited growth"}, "°C": [100, 150, 200, 250, 300, 350, 400], "Rh in a cycle": [0.0071, 0, 0, 0, 0.013, 0.45, 1.4], "Rh from the precursor alone, with no sink for its carbon": [0, 0, 0, 0, 0, 0, 0], "Rh from the precursor alone, if its residues can form solids, and its carbon graphite, with no barrier": [0, 0.026, 0.044, 0.22, 26, 51, 37], "C left in broken ligands by its first dose": [14, 16, 15, 15, 15, 15, 15], "at_325_°C_where_the_cycles_give_no_growth": {"left_on_each_nm2": {"C*": 4.6, "CCHCHC*": 2.6, "O*": 2.3, "CHC*": 0.064}, "most_limiting_step": "C* + O* → CO*, in the dose and purge of HCOOH. Its barrier on the bare face is 1.95 eV. Made ten times faster both ways, it raises the growth a few cycles later from 0.1 to 0.39, the most of 36 tried that pile up no residue. Over the last 20 of 200 more cycles the mean growth is 0.38 with that haste, and 0.1 without."}}, "optB88-vdW": {"outcomes": {"50 to 300 °C": "no growth of Rh, with solid C favoured", "325 to 450 °C": "self-limited growth, with solid C favoured", "475 to 650 °C": "self-limited growth"}, "°C": [100, 150, 200, 250, 300, 350, 400], "Rh in a cycle": [0.017, 0, 0, 0, 0.041, 0.5, 0.41], "Rh from the precursor alone, with no sink for its carbon": [0, 0, 0, 0, 0, 0, 0], "Rh from the precursor alone, if its residues can form solids, and its carbon graphite, with no barrier": [0, 0.033, 0.74, 7.7, 78, 190, 260], "where_the_layer_swings_from_cycle_to_cycle_so_that_the_last_ones'_mean_is_given": "350 to 475 °C", "C left in broken ligands by its first dose": [8.1, 16, 15, 15, 15, 16, 15], "at_300_°C_where_the_cycles_give_no_growth": {"left_on_each_nm2": {"CCHCHC*": 3.5, "C*": 2.4, "O*": 0.33, "CHCCHC*": 0.15}, "most_limiting_step": "C* + O* → CO*, in the dose and purge of HCOOH. Its barrier on the bare face is 1.76 eV. Made ten times faster both ways, it raises the growth a few cycles later from 0.041 to 0.14, the most of 30 tried that pile up no residue. Over the last 20 of 200 more cycles the mean growth is 0.13 with that haste, and 0.041 without."}}, "RPBE": {"outcomes": {"50 to 550 °C": "no growth of Rh, with solid C favoured", "575 °C": "self-limited growth, with solid C favoured", "600 to 650 °C": "self-limited growth"}, "°C": [100, 150, 200, 250, 300, 350, 400], "Rh in a cycle": [0, 0, 0, 0, 0, 0, 0], "Rh from the precursor alone, with no sink for its carbon": [0, 0, 0, 0, 0, 0, 0], "Rh from the precursor alone, if its residues can form solids, and its carbon graphite, with no barrier": [0.029, 0.0087, 0.52, 2.6, 2.1, 1.8, 1.6], "where_the_layer_swings_from_cycle_to_cycle_so_that_the_last_ones'_mean_is_given": "625 °C", "C left in broken ligands by its first dose": [3.6, 13, 11, 8.6, 7.3, 6.9, 6.9], "at_400_°C_where_the_cycles_give_no_growth": {"left_on_each_nm2": {"C*": 6.9}, "most_limiting_step": "HCOOH* → HCOO* + H*, in the dose and purge of HCOOH. Its barrier on the bare face is 0.46 eV. Made ten times faster both ways, it raises the growth a few cycles later from 0.00028 to 0.0048, the most of 31 tried that pile up no residue. Over the last 20 of 200 more cycles the mean growth is 0.0047 with that haste, and 0.00028 without."}}, "rev-vdW-DF2, if every adsorbate crowds every other": {"50 to 650 °C": "no growth of Rh, with solid C favoured"}}, "one_simulated_cycle": {"about": "Cycle 100 of rev-vdW-DF2's simulation at 350 °C, on each nm². Only the largest amounts are given.", "doses": [{"dose": "Rh(C2H4)2Cp", "gases_given_off_less_taken_up": {"C2H4(g)": 1.0, "H2(g)": 0.89, "Rh(C2H4)2Cp(g)": -0.53, "CO(g)": 0.0053}, "left_after_its_purge": {"C*": 7.4, "CCHCHC*": 1.3, "CHCCHC*": 0.48}}, {"dose": "HCOOH", "gases_given_off_less_taken_up": {"HCOOH(g)": -30, "H2(g)": 29, "CO2(g)": 26, "CO(g)": 6.6, "H2O(g)": 1.2}, "left_after_its_purge": {"C*": 6.7, "CCHCHC*": 1.2}}]}, "simulated_window_up_to_400_°C": {"rev-vdW-DF2": "none", "r²SCAN+rVV10": "none", "optB88-vdW": "none", "RPBE": "none", "agreement": "No functional has one.", "rev-vdW-DF2, if every adsorbate crowds every other": "none", "self-limited growth, without the window's other conditions": {"rev-vdW-DF2": "325 to 375 °C", "r²SCAN+rVV10": "350 to 400 °C", "optB88-vdW": "325 to 400 °C", "RPBE": "none"}}}